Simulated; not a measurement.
{"formula": "HfCo4Sn", "space_group": "F-43m", "property": "plasma frequency and Fermi velocity", "method": {"name": "r²SCAN", "program": "The DFT code and BoltzTraP2 26.3.1", "known_error": "In our tests on 28 metals, its plasma frequencies missed the measured ones by 13% in the median and were mostly too high, most of all in the magnets Fe and FeSn, at 1.7 and 2.6 times the measured."}, "notes": ["BoltzTraP2 interpolated the bands from 220 irreducible k-points. The sums over the Fermi surface are at 300 K, without spin–orbit coupling. The plasma frequency is Drude's, unscreened. All electrons are taken to have one mean free path λ, which isn't calculated. Correlations that make electrons heavier are left out.", "These are the figures of the magnetic order that is given, and can change much with that order.", "The remaining notes are on the crystal's structure and ground state.", "r²SCAN puts the magnetic metals Cr, Fe and Co too low in energy beside many of their compounds, so one that has been made can seem unstable, most of all where that element is among its competing phases.", "r²SCAN can give a metal moments that are too large, or that the real one lacks, and can choose the wrong order."], "values": {"plasma_frequency_eV": 2.13, "rms_fermi_velocity_1e5_m_per_s": 1.49, "resistivity_times_mean_free_path_1e-16_ohm_m2": 18.3, "spin_polarisation_of_current_percent": -50}, "structure": {"cell": {"a": 6.909}, "sites": [["Hf", "4a", 0, 0, 0], ["Co", "16e", 0.6265, 0.6265, 0.6265], ["Sn", "4c", 0.25, 0.25, 0.25]], "relaxed_in": "r²SCAN", "starting_structure": "a calculated one from the Alexandria database"}, "ground_state": {"method": "r²SCAN", "program": "dft", "energy_above_hull_meV_per_atom": 105, "magnetic_order": "ferromagnetic"}, "notes_on_the_results": {"notes": ["The mean plasma frequency is 1.06 eV for the majority spin and 1.84 eV for the minority spin, which add in squares. In these sums the two spins have 0.02 and 1.05 states per eV and atom, with root-mean-square velocities of 6.15 and 1.30 × 10⁵ m/s. With one relaxation time, the current's spin polarisation is 50%, in favour of the minority spin."]}, "run_times": {"this_property": ["r²SCAN single point with band energies, 2 runs (6 atoms, 10×10×10 k-mesh, spin-polarised): 32 s (bands at 45 k-points) and 46 s (bands at 104 k-points) on 4 vCPUs (Intel Xeon).", "r²SCAN single point with band energies, 3 runs (6 atoms, 10×10×10 k-mesh, spin-polarised): from 12 s to 16 s (both of those: bands at 320 k-points) on 16 vCPUs (AMD EPYC), summing to 41 s.", "BoltzTraP2, band interpolation and Boltzmann transport, 3 runs (6 atoms, 10 bands): from 6 s (45 irreducible k-points) to 7 s (220 irreducible k-points) on 4 vCPUs (Intel Xeon), summing to 19 s.", "Together these used 17 vCPU-minutes."]}}